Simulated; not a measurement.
{"formula": "ScAu4Zn3", "space_group": "P4/mmm", "property": "electric field gradients and quadrupole couplings", "method": {"name": "r²SCAN", "program": "dft", "known_error": "In our tests on 74 crystals, 83 quadrupole couplings of various elements lay typically 10% from the measured ones, and within 25% four times in five, though small ones can be far off."}, "notes": ["Spin–orbit coupling is left out, which can move the gradients at and beside Au. In our tests it moved some heavy elements' by next to nothing, and Bi's in Bi₂Se₃ by over half."], "caution": "Some of these results are doubtful; see the notes after them.", "structure": {"cell": {"a": 4.507, "c": 6.528}, "sites": [["Sc", "1a", 0, 0, 0], ["Au", "4i", 0, 0.5, 0.2621], ["Zn", "1b", 0, 0, 0.5], ["Zn", "1c", 0.5, 0.5, 0], ["Zn", "1d", 0.5, 0.5, 0.5]], "relaxed_in": "r²SCAN", "starting_structure": "a calculated one from the Alexandria database"}, "values": {"sites": null}, "ground_state": {"method": "r²SCAN", "program": "dft", "energy_above_hull_meV_per_atom": 50, "magnetic_order": "none"}, "notes_on_the_results": {"notes": ["The gradients are for atoms at rest. Vzz is the tensor's principal value of largest size, in 10²¹ V/m², and η its asymmetry. C_Q is the size of eQVzz/h, for ¹⁹⁷Au, which has spin 3/2 and Q = +547 mb (Stone, IAEA, INDC(NDS)-0833, 2021). A site's number counts its element's sites in the structure's order. None is given as a value, since a gradient at Au didn't settle.", "The gradient at Au didn't settle, since its Vzz of about −0.56 changes by 0.18 on a coarser mesh of k-points.", "Vzz at other sites: Sc −0.66, Zn1 −2.10, Zn2 +2.02, Zn3 +1.22.", "At another element's site that isn't called unsure, a coarser mesh of k-points may change the gradient by up to a quarter, or by 0.04 × 10²¹ V/m² where it is small."]}, "run_times": {"this_property": ["r²SCAN single point with electric field gradients (8 atoms, 2,916 k-points, 800 eV cutoff): 40 s on 16 vCPUs (AMD EPYC).", "r²SCAN single point with electric field gradients (8 atoms, 1,372 k-points, 800 eV cutoff): 77 s on 4 vCPUs (AMD EPYC).", "Together these used 16 vCPU-minutes."]}}